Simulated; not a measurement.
{"formula": "Sn5(BF4)F9", "space_group": "P2_1/c", "property": "point defect", "of": {"defect": "B vacancy"}, "method": {"name": "r²SCAN+rVV10 supercell at one k-point, searched from several starting structures in PBEsol, corrected for its size, and set against HSE06's band edges", "program": "VASP 6.6.1, with our DFT code for the band edges and the permittivity, and pydefect 0.10.1 for the correction"}, "notes": ["Charges from +1 to −3 were calculated, in a supercell of 152 atoms whose images lie 13.8 Å apart. There, at one mean-value k-point, away from Γ, VASP relaxed 35 defect structures with PBEsol, and then, with r²SCAN+rVV10, the best at each charge that the defect held. A relaxation stops, often at its first step in the second functional, once it is predicted to gain under 4 meV more in the first or 8 meV in the second, and that gain is counted. One that runs out of steps may have up to 50 meV left. The size correction (after Kumagai and Oba) uses a static permittivity of 10.8 to 17.4 by axis.", "The remaining notes are on the crystal's structure and ground state.", "The gap of a halide in r²SCAN+rVV10 is typically 25 to 35% too narrow, by our tests."], "caution": "Some of these results are doubtful; see the notes after them.", "values": {"stable_charges": null, "transition_levels": null, "formation_energy_with_fermi_level_at_valence_band_top_eV": null, "formation_energy_with_fermi_level_in_mid_gap_eV": null}, "structure": {"cell": {"a": 13.453, "b": 7.546, "c": 13.801, "beta": 119.36}, "sites": [["Sn", "4e", 0.0517, 0.109, 0.3423], ["Sn", "4e", 0.1251, 0.5961, 0.5054], ["Sn", "4e", 0.2348, 0.084, 0.6811], ["Sn", "4e", 0.2982, 0.6096, 0.8183], ["Sn", "4e", 0.3791, 0.16, 0.9984], ["B", "4e", 0.4237, 0.6989, 0.1328], ["F", "4e", 0.0132, 0.1396, 0.9541], ["F", "4e", 0.078, 0.0908, 0.6834], ["F", "4e", 0.1179, 0.0162, 0.5026], ["F", "4e", 0.1452, 0.6229, 0.8242], ["F", "4e", 0.1934, 0.0307, 0.1639], ["F", "4e", 0.2017, 0.6952, 0.176], ["F", "4e", 0.2266, 0.1545, 0.0014], ["F", "4e", 0.2713, 0.1677, 0.3666], ["F", "4e", 0.3038, 0.5249, 0.3711], ["F", "4e", 0.3645, 0.6373, 0.6088], ["F", "4e", 0.3555, 0.5749, 0.0509], ["F", "4e", 0.445, 0.6388, 0.2362], ["F", "4e", 0.4741, 0.2244, 0.3688]], "relaxed_in": "r²SCAN+rVV10", "starting_structure": "a calculated one from the Materials Project"}, "ground_state": {"method": "r²SCAN+rVV10", "program": "our DFT code", "energy_above_hull_meV_per_atom": 0, "magnetic_order": "none"}, "notes_on_the_results": {"notes": ["The band edges are HSE06's, by our DFT code, 4.9 eV apart. Aligned by the mean electrostatic potential, HSE06's valence-band top lies 0.38 eV below r²SCAN+rVV10's, and its conduction-band bottom 0.36 eV above r²SCAN+rVV10's, whose gap is 4.19 eV with the supercell's settings. These values leave out spin–orbit coupling, which narrows the ground state's gap by 0.03 eV. Unless it is said below, a deep level stays put while those edges move, so its depth changes by that edge's shift.", "The defect's levels aren't settled, since at a charge of +1, −1 and −3 the whole cell rearranged.", "The study goes on without counting those runs of the defect, so none of the numbers below is settled. As the Fermi level rises through the gap, the defect's charge goes from +1 to −1, then −3. (+1/−1) lies 1.76 eV above the valence-band top and 3.17 eV below the conduction-band bottom. It takes more than one electron at once (negative U), and there the charge 0 lies 0.56 eV higher. (−1/−3) lies 2.36 eV above the valence-band top and 2.57 eV below the conduction-band bottom. It takes more than one electron at once (negative U), and there the charge −2 lies 0.54 eV higher.", "At a charge of −3, one F atom nearby moves 1.1 Å, and then has 2 Sn at 2.19 to 2.25 Å and 1 F at 2.45 Å, while 5 other F atoms move 0.6 to 1.1 Å away from the site. At a charge of −1, one F atom nearby moves 2.7 Å away from the site, and then has 1 Sn at 1.93 Å, while 2 other F atoms move 1.4 to 1.8 Å away from the site. At a charge of +1, one F atom nearby moves 3.7 Å, into the empty site, and then has 2 Sn at 2.15 to 2.22 Å and 1 F at 2.58 Å, while 2 other F atoms move 2.4 to 3.0 Å away from the site.", "Formation energy, not settled: 1.73 eV with the Fermi level in mid-gap (0.89 eV at the valence-band top and −5.65 eV at the conduction-band bottom), under the conditions of growth that favour the defect most, with a chemical potential, counted from the element at 0 K, of −2.53 eV for B, in equilibrium with solid Sn₃(BF₄)F₅ from the Materials Project, solid SnF₂ from our own calculations and solid Sn₃F₈ from the Materials Project. Under the conditions that favour it least, it costs 0.86 eV more. Where the energy is below zero, the defect would form until it had moved the Fermi level.", "At a charge of +1, −1 and −3 at least one starting structure didn't settle, or rearranged the whole cell, and is left out. At a charge of −1 or above, the vacancy's holes can bond the anions around it in many ways. So further starting structures brought those anions together, or moved one towards the empty site. The most promising new structures, if any, were also relaxed in r²SCAN+rVV10, and count where it finds them clearly lower. A still lower one isn't ruled out.", "These further numbers aren't settled. States at a charge of +1, −1 and −3 aren't counted, since the whole cell rearranged. If they are counted, then by r²SCAN+rVV10's own states, at +1, 0, −1, −2 and −3, (+1/−1) lies 1.84 eV above the valence-band top, and (−1/−3) lies 2.39 eV below the conduction-band bottom. The formation energy in mid-gap is then 1.52 eV, under the conditions of growth that favour the defect most.", "No charge more positive than +1 was calculated, though one was stable low in the gap for most such vacancies that we took further, so a level may be missing. At a charge of +1 it has in effect become F on B's site beside a vacancy of F. No barrier to that change was calculated, so a plain vacancy may persist, with other levels. Only the nearest neighbours are listed, so longer bonds may be left out.", "The remaining notes are on the crystal's structure and ground state.", "The crystal's relaxation moved far from the starting structure."], "on_the_method": {"known_error": "This sort of defect wasn't checked systematically, but donors' levels deeper than 0.1 eV were 0.4 eV from measured ones on average, and anion vacancies' 0.6 eV; formation energies were 0.5 eV off for Schottky and Frenkel pairs, nearly all in halides, and a like calculation of neutral oxygen vacancies was 0.8 eV off."}}, "run_times": {"this_property": ["Our DFT code, r²SCAN single point, 2 runs (76 atoms): 9 s (9 k-points) and 35 s (45 k-points) on 16 vCPUs (AMD EPYC).", "Our DFT code, r²SCAN single point with band energies, 4 runs (76 atoms): from 26 s (24 k-points, bands at 4 k-points) to 70 s (9 k-points, bands at 52 k-points) on 16 vCPUs (AMD EPYC), summing to 3.1 min.", "Our DFT code, HSE06 single point with band energies (76 atoms, 9 k-points, bands at 3 k-points): 11 min on 32 vCPUs (AMD EPYC).", "Our DFT code, r²SCAN DFPT Γ-point phonons, permittivity and Born charges with their ground state (76 atoms, 9 k-points, further k-points of its own for the field's response): 6.0 min on 16 vCPUs (AMD EPYC).", "pydefect, finite-size charge corrections, 58 runs: 2 to 4 s each on 4 vCPUs, summing to 2.6 min.", "Its runs, timed or not, include those on the perfect crystal, and any on an element, but not those behind its hull of competing phases."]}}